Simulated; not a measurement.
{"formula": "W3Mo5", "space_group": "Pmm2", "property": "orbital make-up of the electronic states", "method": {"name": "r²SCAN, with Löwdin's projections of the states", "program": "our DFT code", "known_error": "In our tests on 61 crystals, our DFT code and VASP agreed within 0.05 eV on a centre and 1 point on a share nine times in ten, but another choice of orbitals often changes a share by 10 to 60% of itself, and typically moves a centre by 0.1 eV, or by 0.3 for an early metal's d and 0.7 for a metal's p."}, "notes": ["Our DFT code projects the states on free atoms' orbitals, made orthogonal by Löwdin's method, and our own script averages over energy, so counts and shares are approximate.", "A shell's centre is the mean energy of the middle 80% of its filled states, over all its element's atoms, and its marks are the means around their 10% and 90% points. Its count includes its share of the bonds, so a formally empty shell has one too.", "Energies are from the Fermi level, and states are counted down to −17 eV. A shell may have gaps between its marks, so its centre is a mean and needn't be a level. Weight in a distant band can pull a mark far out, and the centre too.", "Densities of states are of both spins, and are converged to about 5%, except beside narrow peaks and in dips. Those at the Fermi level are averaged over about 0.1 eV, so beside a steep edge they take in its tail.", "The rest of the states lies in shells that aren't named, such as most elements' outer s, or in no orbital, as between the atoms. Most metals' empty p shells aren't projected on, so their neighbours' counts and shares take in part of that weight.", "These states are calculated without spin–orbit coupling, which would split W 5d."], "structure": {"cell": {"a": 3.158, "b": 4.467, "c": 8.929}, "sites": [["W", "1a", 0, 0, 0], ["W", "1b", 0, 0.5, 0.2506], ["W", "1c", 0.5, 0, 0.2508], ["Mo", "1a", 0, 0, 0.5008], ["Mo", "1b", 0, 0.5, 0.7502], ["Mo", "1c", 0.5, 0, 0.7504], ["Mo", "1d", 0.5, 0.5, 0.0002], ["Mo", "1d", 0.5, 0.5, 0.5009]], "relaxed_in": "r²SCAN", "starting_structure": "a calculated one from the Alexandria database"}, "values": {"filled_shells": {"W 5d": {"electrons_per_atom": 4.9, "centre_eV": -3.16, "lower_mark_eV": -5.2, "upper_mark_eV": -1.2}, "Mo 4d": {"electrons_per_atom": 5.2, "centre_eV": -3.0, "lower_mark_eV": -4.9, "upper_mark_eV": -1.2}}, "states_at_the_fermi_level_per_eV_per_atom": 0.51, "mean_states_per_eV_per_atom_in_ranges_from_the_fermi_level": {"−1.5 to 0 eV": 0.53, "−0.3 to 0 eV": 0.5, "0 to 0.3 eV": 0.5, "0 to 1.5 eV": 0.83}, "shares_at_the_fermi_level_percent": {"Mo 4d": 59, "W 5d": 28, "the rest": 14}, "states_at_the_fermi_level_per_eV_per_atom_of_its_element": {"W 5d": 0.37, "Mo 4d": 0.48}}, "ground_state": {"method": "r²SCAN", "program": "our DFT code", "energy_above_hull_meV_per_atom": 7, "magnetic_order": "none"}, "notes_on_the_results": {"notes": ["Within 1.5 eV of the Fermi level the density of states, per eV and atom and averaged over about 0.1 eV, is highest (1.16) at the upper end of that range. Within 1.5 eV of the Fermi level it is lowest (0.38) at −0.60 eV."]}, "run_times": {"this_property": ["Our DFT code, r²SCAN single point with density of states (8 atoms, 352 k-points, 2,520-point k-mesh for the density of states): 43 s on 16 vCPUs (AMD EPYC)."]}}